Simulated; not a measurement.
{"formula": "PaO(OH)Se", "space_group": "P2_1/m", "property": "band gap", "method": {"name": "HSE06, without phonons or spin–orbit coupling, but for the values that name the coupling", "program": "dft", "known_error": "In our three tests on gaps that end in an empty f level, HSE06 without spin–orbit coupling lay 0 to 1.1 eV above the measured optical gap."}, "notes": ["HSE06's band edges were sought on its k-mesh, at points where the ground state's bands lie at or near their edges, and where its own levels pointed to a narrower gap. So a place that symmetry doesn't fix is usually taken from those bands, and is only rough.", "The change that spin–orbit coupling makes to the gap is from HSE06 made self-consistent with it.", "Coordinates of k are in the reciprocal axes of the conventional cell.", "The remaining notes are on the crystal's structure and ground state.", "Few compounds of Pa have been made, so a missing competing phase is likelier than usual.", "The ground state's two gaps alone don't show whether spin–orbit coupling has inverted the bands."], "structure": {"cell": {"a": 5.473, "b": 3.729, "c": 6.79, "beta": 101.69}, "sites": [["Pa", "2e", 0.1743, 0.25, 0.2187], ["O", "2e", 0.0628, 0.25, 0.8857], ["O", "2e", 0.6088, 0.25, 0.8685], ["H", "2e", 0.428, 0.25, 0.8278], ["Se", "2e", 0.7364, 0.25, 0.4332]], "relaxed_in": "r²SCAN", "starting_structure": "a calculated one from the Alexandria database"}, "values": {"band_gap_eV": 1.22, "gap_type": "indirect", "valence_top_at": "Γ", "conduction_bottom_at": "near k = (0.29, 0.41, 0.05)", "least_direct_gap_eV": 1.29, "least_direct_gap_at": "zone-boundary point k = (0, 0, 0.5)", "band_gap_with_spin_orbit_eV": 0.95, "least_direct_gap_with_spin_orbit_eV": 1.01}, "ground_state": {"method": "r²SCAN", "program": "dft", "energy_above_hull_meV_per_atom": 58, "band_gap_eV": 0.55, "band_gap_with_spin_orbit_eV": 0.3, "magnetic_order": "none"}, "run_times": {"this_property": ["HSE06 single point with band energies (10 atoms, 120 k-points, bands at 5 k-points): 2.1 min on 16 vCPUs (Intel Xeon).", "HSE06+SOC single point with band energies (10 atoms, 120 k-points, bands at 2 k-points): 14 min on 16 vCPUs (Intel Xeon).", "Together these used 4.4 vCPU-hours."]}}